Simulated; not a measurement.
{"formula": "ZrP", "space_group": "P6_3/mmc", "property": "dilute substitutional solute", "of": {"solute": "In"}, "method": {"name": "r²SCAN supercell, relaxed in a fixed cell and corrected for its strain", "program": "dft", "known_error": "In pure non-magnetic metals, plain r²SCAN missed 22 measured heats of solution by 0.13 eV on average and up to 0.5, 32 changes of volume by 0.6 Å³ and up to 3.8, with transition metals' the worst, and 18 bindings with a vacancy by 0.07 eV and up to 0.2, and all three heats at saturation were 0.3 to 0.7 eV too high; no compound was checked."}, "notes": ["One atom of In took the place of one of P or Zr in a supercell of 56 atoms that repeats every 9.8 Å, and the atoms were relaxed in the fixed cell. Each of three unlike sites was calculated.", "An element's sites are numbered in the order in which the structure lists them."], "caution": "The crystal's structure or ground state is in some doubt; see the notes after the results.", "values": {"replaces": "P", "site": ["P", "2c", "1/3", "2/3", 0.25], "heat_of_solution_from_its_element_eV": 0.78, "chemical_potential_of_the_replaced_atom_for_that_heat_from_its_element_eV": -2.41, "heat_of_solution_at_saturation_eV": 1.03, "change_of_volume_Å3_per_solute_atom": 10.2, "strongest_binding_with_a_neighbouring_vacancy_that_is_not_rare_at_that_chemical_potential_eV": 0.0, "that_vacancy_is_of": "P"}, "structure": {"cell": {"a": 3.71, "c": 12.558}, "sites": [["Zr", "4f", "1/3", "2/3", 0.616], ["P", "2a", 0, 0, 0], ["P", "2c", "1/3", "2/3", 0.25]], "relaxed_in": "r²SCAN", "starting_structure": "a calculated one from the Materials Project"}, "ground_state": {"method": "r²SCAN", "program": "dft", "energy_above_hull_meV_per_atom": 0, "magnetic_order": "none"}, "notes_on_the_results": {"notes": ["Its heat of solution on P2 is 0.78 eV, counted from tetragonal In (space group I4/mmm). That is for the growth of the host that favours the solute most, with a chemical potential, counted from the element at 0 K, of −2.41 eV for P, in equilibrium with solid Zr₃P₂ (structure by analogy). The heat would be 1.05 eV on Zr and 1.48 eV on P1, in the growth that favours each. So those differences needn't be site preferences. The In prefers the site of P2 to that of Zr by 2.54 eV where the host is grown poorest in P, and the site of Zr to that of P2 by 2.00 eV where it is poorest in Zr. At saturation the heat on P2 is 1.03 eV, with chemical potentials, counted from the elements at 0 K, of −0.25 eV for In and −2.41 eV for P, in equilibrium with solid ZrIn₂ from the Materials Project and solid Zr₃P₂ (structure by analogy). That heat depends on how stable solid Zr₃P₂ really is, for which only a predicted structure was used. The higher the heat at saturation, the less dissolves.", "With the In on P2, relaxing moves the nearest atoms: 6 Zr by 0.13 Å outwards. The In stays on the site, and as nearest neighbours has 6 Zr at 2.85 Å. By the cell's stress and the host's bulk modulus, each atom of In would swell the crystal by 10.2 Å³, or 55% of a mean atom's volume. For the fixed cell's strain, 0.03 eV has been taken off its energy there. This state has no moments, and no run started with one on the solute.", "On Zr the In would change the volume by +5.2 Å³, and has 6 P at 2.66 to 2.73 Å and 1 Zr at 3.08 Å. On P1 it would change the volume by +11.8 Å³, and has 6 Zr at 2.77 Å.", "Its binding energy with a vacancy of P2 at 3.71 Å is 0.00 eV, which is too little to tell from none. There the In, which is on P2, moves 0.04 Å towards the empty site. With other neighbours it is 0.63 eV for Zr at 2.72 Å and −0.12 eV for P1 at 3.80 Å. Each is counted from the solute and the vacancy in cells of their own, with every cell corrected for its strain. With the vacancy of Zr at 2.72 Å, the In has gone 34% of the way to that site, and the pair might part more easily by leaving it there. A lone vacancy takes 1.52 eV on P2, 1.76 eV on P1 and 3.19 eV on Zr, in the growth for which the heat of solution is given. A kind that takes over 0.3 eV more than the cheapest is rare, and its binding doesn't count.", "No site between the atoms was calculated. Each cell was relaxed again after the In, or a lone vacancy's neighbour, had been pushed 0.3 Å off its place, so that no symmetry could hold it. That gained no more than 0.02 eV. A lower form may still have been missed. Zero-point motion and the entropy of vibrations are left out.", "The remaining notes are on the crystal's structure and ground state.", "Learned potentials relaxed some other structures of this formula and put them higher, and DFT didn't calculate them, so one may still be lower."]}, "run_times": {"this_property": ["Choice of a supercell: 2 s on 16 vCPUs (AMD EPYC).", "r²SCAN single point, 3 runs (8 atoms, 1,260 k-points): 18 to 19 s each on 4 vCPUs (AMD EPYC), summing to 55 s.", "r²SCAN single point, 18 runs: from 32 s (56 atoms, 3×3×3 k-mesh, spin-polarised) to 3.6 min (55 atoms, 180 k-points) on 16 vCPUs (AMD EPYC), summing to 25 min.", "r²SCAN relaxation in a fixed cell, 27 runs (3×3×3 k-mesh): from 16 s (56 atoms, 4 steps) to 88 s (55 atoms, 7 steps) on 16 vCPUs (AMD EPYC), summing to 21 min.", "Together these used 12 vCPU-hours.", "Its runs, timed or not, include those on the perfect crystal, but not any shared ones behind its elements' energies and its competing phases."]}}